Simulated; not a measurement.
{"fragment": "SiBrCH3", "formula": "SiCH3Br", "face": "ZrSi₂(021)", "about": "Part of a network of reactions for the thermal atomic layer deposition of ZrSi2 on itself. The slab was cut from the crystal at rev-vdW-DF2's lattice (a = 3.698, b = 14.789, c = 3.674 Å), and is 8.9 Å thick, with its lowest 56% of atoms held and Si outermost. In rev-vdW-DF2 it had the lowest surface energy, by only 2.8%, of 36 endings of 9 low-index faces that aren't polar, each in its smallest cell, at chemical potentials midway between those of the film's equilibria with its two neighbouring solids. In rev-vdW-DF2's tests of this slab with Cl, CO and an adatom, a finer k-mesh than the energies' moved an energy of adsorption by up to 0.02 eV (1.3%), a wider cell (where the site was the same) by 0.03 eV (2.3%), and more held layers by 0.10 eV (7.1%), where the percentages are of those energies' mean size. By rev-vdW-DF2's static energies this ending would take up more Si even at the film's Si-poor limit, so a lone fragment here binds to a face that would probably be partly covered.", "method": "Plane-wave PAW DFT. rev-vdW-DF2 made the structures and vibrations, from starts that learned potentials proposed, and r²SCAN+rVV10, optB88-vdW and RPBE are single points on those structures. optB88-vdW is close kin to rev-vdW-DF2, so their agreement shows little, and RPBE has no dispersion, so it binds large fragments too weakly. A star marks what is adsorbed. Each fragment is alone in its cell on a clean face, where a film that grows is crowded and rough. Energies are electronic, with no zero-point energy unless they say so. The slab is Zr18Si36, with its lowest 30 atoms held, in a cell of 0.92 nm² by 25 Å, with a dipole correction. Its k-mesh is 2×2 shifted for structures and 3×3 for energies, which are extrapolated from a Gaussian smearing of 0.2 eV. Each energy had a search for lower electronic states. rev-vdW-DF2's also tested for a magnet, and the other methods have spin only where it found one. Free molecules and solids were relaxed in rev-vdW-DF2 too, in cells and meshes of their own, and each method has one cutoff for them and the slab. Atoms count as bonded within 1.22 times the sum of their covalent radii plus 0.1 Å, and hollows of different stacking aren't told apart. Wavenumbers are with the slab held still, so by the reduced mass the stretch of a bond to one of its atoms is too low, by up to about half where that atom is much the lighter.", "search": "The learned potential PET-MAD relaxed 112 starts, which were made by docking it at random sites. It then tried 64 changes to the lowest. Another learned potential relaxed 144 more starts. DFT relaxed 5 of the proposed structures.", "known_errors": ["Against 9 binding energies of H, O and small molecules on Ru, Rh and Ir, derived from measurements, the mean absolute error was 0.33 eV (29% of the mean size) in rev-vdW-DF2, 0.49 (43%) in r²SCAN+rVV10, 0.33 (29%) in optB88-vdW and 0.29 (25%) in RPBE. In rev-vdW-DF2, all of them were too strong. RPBE's error is mostly that of NH₃ and two alkanes, which it binds too weakly or not at all. In rev-vdW-DF2, 7 differences between them of over 0.2 eV (0.61 on average) were 25% off, and 100% had the right sign. So rev-vdW-DF2 missed our pass mark (0.2 eV and 25%, with differences under 50% off and 85% right in sign). Trends between faces are barely tested. No measured case had a halogen, a precursor or a large ligand, or was on Mo or a compound.", "A random 75 early fragments were searched again, about three times as hard and from another seed. In rev-vdW-DF2 that found a state over 0.1 eV lower (3% of a mean formation energy) in 6 of them, by at most 0.8 eV. The larger ones among them had had about 50 to 65 starts on PET-MAD, where later ones have 112."], "first_starts_that_became_something_else_on_PET-MAD": {"SiCH3* + Br*": 22}, "formation_energy_eV": {"reaction": "CH4(g) + SiH4(g) + HBr(g) → SiBrCH3* + 3 H2(g)", "rev-vdW-DF2": -1.57, "r²SCAN+rVV10": -1.66, "optB88-vdW": -1.54, "RPBE": -0.76, "range": "0.90 eV, 65% of their mean size (0.12 eV without RPBE)", "signs": "agree"}, "in_rev-vdW-DF2": {"bonded": "Si to 2 Si and 1 Zr", "bonds_to_the_slab_Å": {"Si5–Si(s)": [2.41, 2.41], "Si5–Zr(s)": [3.29]}, "own_bonds_Å": {"C1–H2": 1.1, "C1–H3": 1.1, "C1–H4": 1.1, "C1–Si5": 1.89, "Si5–Br6": 2.32}, "bader_charge_e": -0.09, "bader_charges_e": {"C1": -0.71, "H2": 0.03, "H3": 0.02, "H4": 0.03, "Si5": 1.18, "Br6": -0.65}, "work_function_eV": {"clean": 4.95, "with_it": 4.67}, "d_band_centre_of_the_bonded_atoms_when_clean_eV": 1.29, "largest_move_of_a_slab_atom_Å": 0.1, "wavenumbers_cm-1": "44 46 71 97 154 163 226 253 334 669 747 768 1212 1388 1395 2938 3023 3032", "poses_and_their_eV_above_it_on_the_structures_mesh": [["Si to 2 Si and 1 Zr", 0.0], ["Si to 2 Si and 2 Zr; Br to 1 Zr", 0.01], ["Si to 2 Si and 1 Zr", 0.11], ["Si to 1 Si and 1 Zr; Br to 1 Zr", 0.38], ["Si to 1 Si and 1 Zr", 0.4]], "structure_Å": "C1 0.00 0.00 2.58; H2 0.62 0.66 3.20; H3 -0.85 0.57 2.17; H4 -0.38 -0.82 3.20; Si5 1.06 -0.71 1.19; Br6 2.70 -1.81 2.40; Zr(s) 2.84 -1.91 -1.31; Si(s) 0.15 -2.23 -0.44; Si(s) 2.13 0.71 -0.44"}, "run_times": ["a search for a fragment's poses with the learned potential PET-MAD (60 atoms): 479 s on 16 vCPUs (Intel Xeon).", "relaxations with a learned potential, and not DFT (60 atoms): 31 s on one shared H100.", "rev-vdW-DF2 relaxation of a slab, 6 runs (54 to 60 atoms): 18 to 168 s each on 16 vCPUs (AMD EPYC, Intel Xeon).", "rev-vdW-DF2 single point on a slab, with a search for lower electronic states, 4 runs (54 to 60 atoms): 11 to 252 s each on 16 vCPUs (AMD EPYC, Intel Xeon).", "r²SCAN+rVV10 single point on a slab, with a search for lower electronic states, 2 runs (54 to 60 atoms): 66 to 105 s each on 16 vCPUs (AMD EPYC, Intel Xeon).", "optB88-vdW single point on a slab, with a search for lower electronic states, 2 runs (54 to 60 atoms): 28 to 50 s each on 16 vCPUs (AMD EPYC, Intel Xeon).", "RPBE single point on a slab, with a search for lower electronic states, 2 runs (54 to 60 atoms): 16 to 23 s each on 16 vCPUs (AMD EPYC).", "rev-vdW-DF2 force constants of an adsorbate by finite differences in the DFT code (60 atoms): 283 s on 16 vCPUs (AMD EPYC)."]}